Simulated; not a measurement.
{"series": "A film of wurtzite Al₀.₆₇Sc₀.₃₃N (0001), 8 cation planes thick, at the polar bulk's lattice, between two like electrodes", "what_changes": "both electrodes", "about": "These values are gathered from the members' own records, and the series may have further members that aren't given here. A pair of members is compared in the methods that have both. The methods disagree on it if two put it in opposite orders, each by more than any stated margin, and it's otherwise too close to tell if one is within that margin. Signs are counted likewise. A percentage is null where the mean size is within the margin. Agreement between methods doesn't show that they're right.", "quantities": [{"quantity": "the electron barrier at the top electrode, with the polarisation pointing towards it, with HSE06's band edges, in eV", "methods_and_checks": ["Each is a shorted, periodic stack at 0 K, relaxed in r²SCAN+rVV10 in VASP from one domain, with interfaces that the learned potential PET-MAD proposed. The other methods are single points on that structure. The electrodes are strained onto the film, by amounts and in cells that can differ between members. An alloy is one ordered arrangement. A stack with an electrode of pure Fe, Co or Ni has collinear spin, and any other has no spin, even if it's magnetic. A barrier is the distance from the Fermi level to the film's band edge, extrapolated to its outermost cations along the straight line of the electrostatic potential at its middle's atoms, whose slope is the field. In a polar (001) fluorite that line is fitted with a tail from each face, which falls to 31% a plane, so its field is the one that the middle would have without the faces' distortions. The values with HSE06's edges are r²SCAN+rVV10's, moved by HSE06's shift of the edge in the film's bulk, so for one bulk their changes are r²SCAN+rVV10's own. These ideal interfaces miss our marks against measured ones, which are rough, oxidised and full of defects. Our 52 barriers with HSE06's edges are a mean of 0.6 eV (28%) off, counting three that we couldn't calculate as wholly wrong, and their changes between electrodes 0.47 eV (94%), with 71% of signs right. In GaN the Fermi level always came out too near the valence band, by up to 1.2 eV. In our own tests, HSE06 in the whole stack differed from its edges alone by a mean of 0.15 eV, and by up to 0.7 (25%). An electrode twice as thick moved two stacks' barriers by up to 0.07 eV (3%), and Quantum ESPRESSO matched VASP's PBEsol barriers to a mean of 0.01 eV (under 1%). Faces of nearly the same energy can have very different barriers, and the search can miss a lower one. Between HfO₂, Hf₀.₅Zr₀.₅O₂ and ZrO₂ on one electrode, beyond the usual shift between those films, 30% of the barriers differed by over 0.25 eV (14% of their mean), and the worst by 2.5 eV, which can reverse the change on switching. So such a difference may come from the face that was found, and not from the film or electrode."]}, {"quantity": "the electron barrier at the top electrode, with the polarisation pointing towards it, in eV", "methods_and_checks": ["Each is a shorted, periodic stack at 0 K, relaxed in r²SCAN+rVV10 in VASP from one domain, with interfaces that the learned potential PET-MAD proposed. The other methods are single points on that structure. The electrodes are strained onto the film, by amounts and in cells that can differ between members. An alloy is one ordered arrangement. A stack with an electrode of pure Fe, Co or Ni has collinear spin, and any other has no spin, even if it's magnetic. A barrier is the distance from the Fermi level to the film's band edge, extrapolated to its outermost cations along the straight line of the electrostatic potential at its middle's atoms, whose slope is the field. In a polar (001) fluorite that line is fitted with a tail from each face, which falls to 31% a plane, so its field is the one that the middle would have without the faces' distortions. These ideal interfaces miss our marks against measured ones, which are rough, oxidised and full of defects. Our 52 barriers with HSE06's edges are a mean of 0.6 eV (28%) off, counting three that we couldn't calculate as wholly wrong, and their changes between electrodes 0.47 eV (94%), with 71% of signs right. In GaN the Fermi level always came out too near the valence band, by up to 1.2 eV. In our own tests, HSE06 in the whole stack differed from its edges alone by a mean of 0.15 eV, and by up to 0.7 (25%). An electrode twice as thick moved two stacks' barriers by up to 0.07 eV (3%), and Quantum ESPRESSO matched VASP's PBEsol barriers to a mean of 0.01 eV (under 1%). Faces of nearly the same energy can have very different barriers, and the search can miss a lower one. Between HfO₂, Hf₀.₅Zr₀.₅O₂ and ZrO₂ on one electrode, beyond the usual shift between those films, 30% of the barriers differed by over 0.25 eV (14% of their mean), and the worst by 2.5 eV, which can reverse the change on switching. So such a difference may come from the face that was found, and not from the film or electrode."]}, {"quantity": "the electron barrier at the top electrode, with the polarisation pointing away from it, with HSE06's band edges, in eV", "methods_and_checks": ["Each is a shorted, periodic stack at 0 K, relaxed in r²SCAN+rVV10 in VASP from one domain, with interfaces that the learned potential PET-MAD proposed. The other methods are single points on that structure. The electrodes are strained onto the film, by amounts and in cells that can differ between members. An alloy is one ordered arrangement. A stack with an electrode of pure Fe, Co or Ni has collinear spin, and any other has no spin, even if it's magnetic. A barrier is the distance from the Fermi level to the film's band edge, extrapolated to its outermost cations along the straight line of the electrostatic potential at its middle's atoms, whose slope is the field. In a polar (001) fluorite that line is fitted with a tail from each face, which falls to 31% a plane, so its field is the one that the middle would have without the faces' distortions. The values with HSE06's edges are r²SCAN+rVV10's, moved by HSE06's shift of the edge in the film's bulk, so for one bulk their changes are r²SCAN+rVV10's own. These ideal interfaces miss our marks against measured ones, which are rough, oxidised and full of defects. Our 52 barriers with HSE06's edges are a mean of 0.6 eV (28%) off, counting three that we couldn't calculate as wholly wrong, and their changes between electrodes 0.47 eV (94%), with 71% of signs right. In GaN the Fermi level always came out too near the valence band, by up to 1.2 eV. In our own tests, HSE06 in the whole stack differed from its edges alone by a mean of 0.15 eV, and by up to 0.7 (25%). An electrode twice as thick moved two stacks' barriers by up to 0.07 eV (3%), and Quantum ESPRESSO matched VASP's PBEsol barriers to a mean of 0.01 eV (under 1%). Faces of nearly the same energy can have very different barriers, and the search can miss a lower one. Between HfO₂, Hf₀.₅Zr₀.₅O₂ and ZrO₂ on one electrode, beyond the usual shift between those films, 30% of the barriers differed by over 0.25 eV (14% of their mean), and the worst by 2.5 eV, which can reverse the change on switching. So such a difference may come from the face that was found, and not from the film or electrode."], "members": [{"member": "Al(001)", "note": "Its cell has 83 Å², with an electrode strained by up to 4%. It has doubts on a distorted electrode.", "HSE06's edges on r²SCAN+rVV10's line-up": 0.9}, {"member": "Al(111)", "note": "Its cell has 28 Å², with an electrode strained by up to 1%. It has doubts on a distorted electrode.", "HSE06's edges on r²SCAN+rVV10's line-up": 1.31}, {"member": "Al-ended CoAl(001)", "note": "Its cell has 83 Å², with an electrode strained by up to 4%. It has doubts on spin.", "HSE06's edges on r²SCAN+rVV10's line-up": 0.97}, {"member": "Al-ended IrAl(001)", "note": "Its cell has 83 Å², with an electrode strained by up to 6%. It has doubts on a band edge that may pin a lower method.", "HSE06's edges on r²SCAN+rVV10's line-up": 0.69}, {"member": "Al-ended RhAl(001)", "note": "Its cell has 83 Å², with an electrode strained by up to 5%. It has doubts on a band edge that may pin a lower method."}, {"member": "Al-ended RuAl(001)", "note": "Its cell has 83 Å², with an electrode strained by up to 5%.", "HSE06's edges on r²SCAN+rVV10's line-up": 1.11}, {"member": "Au(001)", "note": "Its cell has 83 Å², with an electrode strained by up to 3%. It has doubts on the k-mesh.", "HSE06's edges on r²SCAN+rVV10's line-up": 2.36}, {"member": "Au(111)", "note": "Its cell has 28 Å², with an electrode strained by up to 3%. It has doubts on a distorted electrode.", "HSE06's edges on r²SCAN+rVV10's line-up": 2.48}, {"member": "B-ended TiB₂(0001)", "note": "Its cell has 28 Å², with an electrode strained by up to 7%. It has doubts on a distorted electrode.", "HSE06's edges on r²SCAN+rVV10's line-up": 1.61}, {"member": "B-ended ZrB₂(0001)", "note": "Its cell has 28 Å², with an electrode strained by up to 3%. It has doubts on the k-mesh.", "HSE06's edges on r²SCAN+rVV10's line-up": 1.55}, {"member": "C-ended TaC(111)", "note": "Its cell has 28 Å², with an electrode strained by up to 4%.", "HSE06's edges on r²SCAN+rVV10's line-up": 2.12}, {"member": "C-ended TiC(111)", "note": "Its cell has 28 Å², with an electrode strained by up to 7%. It has doubts on a distorted electrode and carriers that may spill into the film in r²SCAN+rVV10. ", "HSE06's edges on r²SCAN+rVV10's line-up": 3.22}, {"member": "Co(0001)", "note": "Its cell has 83 Å², with an electrode strained by up to 1%. It has doubts on a distorted electrode.", "HSE06's edges on r²SCAN+rVV10's line-up": 1.78}, {"member": "Co-ended CoAl(001)", "note": "Its cell has 83 Å², with an electrode strained by up to 4%. It has doubts on spin and a band edge that may pin a lower method.", "HSE06's edges on r²SCAN+rVV10's line-up": 1.98}, {"member": "Cu(111)", "note": "Its cell has 83 Å², with an electrode strained by up to 3%. It has doubts on the k-mesh.", "HSE06's edges on r²SCAN+rVV10's line-up": 2.01}, {"member": "Hf(0001)", "note": "Its cell has 28 Å², with an electrode strained by up to 3%. The film is reconstructed at the face that the polarisation points towards, which can move a barrier by several tenths of an eV. It has doubts on spin and carriers that may spill into the film in r²SCAN+rVV10. ", "HSE06's edges on r²SCAN+rVV10's line-up": 0.45}, {"member": "Hf-ended HfN(111)", "note": "Its cell has 28 Å², with an electrode strained by up to 2%. It has doubts on carriers that may spill into the film in r²SCAN+rVV10."}, {"member": "Ir(110)", "note": "Its cell has 83 Å², with an electrode strained by up to 4%.", "HSE06's edges on r²SCAN+rVV10's line-up": 2.16}, {"member": "Ir(111)", "note": "Its cell has 28 Å², with an electrode strained by up to 4%.", "HSE06's edges on r²SCAN+rVV10's line-up": 1.91}, {"member": "Ir-ended IrAl(001)", "note": "Its cell has 83 Å², with an electrode strained by up to 6%.", "HSE06's edges on r²SCAN+rVV10's line-up": 2.07}, {"member": "Mo(110)", "note": "Its cell has 83 Å², with an electrode strained by up to 4%."}, {"member": "N-ended HfN(111)", "note": "Its cell has 28 Å², with an electrode strained by up to 2%. It has doubts on a distorted electrode.", "HSE06's edges on r²SCAN+rVV10's line-up": 2.25}, {"member": "N-ended NbN(111)", "note": "Its cell has 28 Å², with an electrode strained by up to 5%. It has doubts on a distorted electrode.", "HSE06's edges on r²SCAN+rVV10's line-up": 1.97}, {"member": "N-ended TaN(111)", "note": "Its cell has 28 Å², with an electrode strained by up to 5%. It has doubts on a distorted electrode.", "HSE06's edges on r²SCAN+rVV10's line-up": 1.67}, {"member": "N-ended TiN(111)", "note": "Its cell has 28 Å², with an electrode strained by up to 6%.", "HSE06's edges on r²SCAN+rVV10's line-up": 2.84}, {"member": "N-ended VN(111)", "note": "Its cell has 28 Å², with an electrode strained by up to 3%. It has doubts on a distorted electrode and spin.", "HSE06's edges on r²SCAN+rVV10's line-up": 2.63}, {"member": "N-ended WN(0001)", "note": "Its cell has 28 Å², with an electrode strained by up to 0%. It has doubts on a distorted electrode and carriers that may spill into the film in r²SCAN+rVV10.", "HSE06's edges on r²SCAN+rVV10's line-up": 3.03}, {"member": "N-ended ZrN(111)", "note": "Its cell has 28 Å², with an electrode strained by up to 1%. It has doubts on a distorted electrode.", "HSE06's edges on r²SCAN+rVV10's line-up": 2.38}, {"member": "Nb(110)", "note": "Its cell has 83 Å², with an electrode strained by up to 5%."}, {"member": "Nb(111)", "note": "Its cell has 83 Å², with an electrode strained by up to 5%.", "HSE06's edges on r²SCAN+rVV10's line-up": 1.42}, {"member": "Nb-ended NbN(111)", "note": "Its cell has 28 Å², with an electrode strained by up to 5%. It has doubts on a band edge that may pin a lower method.", "HSE06's edges on r²SCAN+rVV10's line-up": 1.31}, {"member": "Ni(111)", "note": "Its cell has 83 Å², with an electrode strained by up to 0%.", "HSE06's edges on r²SCAN+rVV10's line-up": 1.91}, {"member": "Pd(001)", "note": "Its cell has 83 Å², with an electrode strained by up to 7%. It has doubts on a distorted electrode.", "HSE06's edges on r²SCAN+rVV10's line-up": 2.35}, {"member": "Pd(110)", "note": "Its cell has 83 Å², with an electrode strained by up to 6%. It has doubts on a distorted electrode.", "HSE06's edges on r²SCAN+rVV10's line-up": 2.54}, {"member": "Pd(111)", "note": "Its cell has 28 Å², with an electrode strained by up to 3%.", "HSE06's edges on r²SCAN+rVV10's line-up": 2.37}, {"member": "Pt(001)", "note": "Its cell has 83 Å², with an electrode strained by up to 6%.", "HSE06's edges on r²SCAN+rVV10's line-up": 2.17}, {"member": "Pt(110)", "note": "Its cell has 83 Å², with an electrode strained by up to 7%.", "HSE06's edges on r²SCAN+rVV10's line-up": 2.31}, {"member": "Pt(111)", "note": "Its cell has 28 Å², with an electrode strained by up to 2%.", "HSE06's edges on r²SCAN+rVV10's line-up": 2.21}, {"member": "Re(0001)", "note": "Its cell has 28 Å², with an electrode strained by up to 3%.", "HSE06's edges on r²SCAN+rVV10's line-up": 1.55}, {"member": "Rh(110)", "note": "Its cell has 83 Å², with an electrode strained by up to 5%.", "HSE06's edges on r²SCAN+rVV10's line-up": 2.27}, {"member": "Rh(111)", "note": "Its cell has 83 Å², with an electrode strained by up to 1%.", "HSE06's edges on r²SCAN+rVV10's line-up": 2.11}, {"member": "Rh-ended RhAl(001)", "note": "Its cell has 83 Å², with an electrode strained by up to 5%.", "HSE06's edges on r²SCAN+rVV10's line-up": 2.2}, {"member": "Ru(0001)", "note": "Its cell has 83 Å², with an electrode strained by up to 1%.", "HSE06's edges on r²SCAN+rVV10's line-up": 1.79}, {"member": "Ru-ended RuAl(001)", "note": "Its cell has 83 Å², with an electrode strained by up to 5%.", "HSE06's edges on r²SCAN+rVV10's line-up": 1.76}, {"member": "RuO₂-ended SrRuO₃(001)", "note": "Its cell has 83 Å², with an electrode strained by up to 6%. It has doubts on a distorted electrode and carriers that may spill into the film in r²SCAN+rVV10. ", "HSE06's edges on r²SCAN+rVV10's line-up": 3.11}, {"member": "Si-ended CoSi₂(111)", "note": "Its cell has 83 Å², with an electrode strained by up to 2%. It has doubts on a distorted electrode.", "HSE06's edges on r²SCAN+rVV10's line-up": 1.32}, {"member": "Si-ended NiSi₂(111)", "note": "Its cell has 83 Å², with an electrode strained by up to 3%.", "HSE06's edges on r²SCAN+rVV10's line-up": 1.56}, {"member": "Ta(110)", "note": "Its cell has 83 Å², with an electrode strained by up to 5%. ", "HSE06's edges on r²SCAN+rVV10's line-up": 1.21}, {"member": "Ta(111)", "note": "Its cell has 83 Å², with an electrode strained by up to 5%. It has doubts on a distorted electrode. "}, {"member": "Ta-ended TaC(111)", "note": "Its cell has 28 Å², with an electrode strained by up to 4%. ", "HSE06's edges on r²SCAN+rVV10's line-up": 1.22}, {"member": "Ta-ended TaN(111)", "note": "Its cell has 28 Å², with an electrode strained by up to 5%. It has doubts on carriers that may spill into the film in r²SCAN+rVV10.", "HSE06's edges on r²SCAN+rVV10's line-up": 1.14}, {"member": "Ti(0001)", "note": "Its cell has 28 Å², with an electrode strained by up to 4%. It has doubts on a distorted electrode. ", "HSE06's edges on r²SCAN+rVV10's line-up": 1.19}, {"member": "Ti-ended TiB₂(0001)", "note": "Its cell has 28 Å², with an electrode strained by up to 7%. It has doubts on spin.", "HSE06's edges on r²SCAN+rVV10's line-up": 0.9}, {"member": "Ti-ended TiC(111)", "note": "Its cell has 28 Å², with an electrode strained by up to 7%. It has doubts on spin and carriers that may spill into the film in r²SCAN+rVV10."}, {"member": "Ti-ended TiN(111)", "note": "Its cell has 28 Å², with an electrode strained by up to 6%."}, {"member": "TiN(001)", "note": "Its cell has 83 Å², with an electrode strained by up to 6%. It has doubts on carriers that may spill into the film in r²SCAN+rVV10.", "HSE06's edges on r²SCAN+rVV10's line-up": 1.47}, {"member": "V(001)", "note": "Its cell has 83 Å², with an electrode strained by up to 5%. It has doubts on carriers that may spill into the film in r²SCAN+rVV10. ", "HSE06's edges on r²SCAN+rVV10's line-up": 1.37}, {"member": "V-ended VN(111)", "note": "Its cell has 28 Å², with an electrode strained by up to 3%. It has doubts on a distorted electrode and spin.", "HSE06's edges on r²SCAN+rVV10's line-up": 1.11}, {"member": "VN(001)", "note": "Its cell has 83 Å², with an electrode strained by up to 3%. It has doubts on spin.", "HSE06's edges on r²SCAN+rVV10's line-up": 1.77}, {"member": "W(110)", "note": "Its cell has 83 Å², with an electrode strained by up to 5%.", "HSE06's edges on r²SCAN+rVV10's line-up": 1.32}, {"member": "W-ended WN(0001)", "note": "Its cell has 28 Å², with an electrode strained by up to 0%.", "HSE06's edges on r²SCAN+rVV10's line-up": 0.94}, {"member": "Zr(0001)", "note": "Its cell has 28 Å², with an electrode strained by up to 1%. It has doubts on a band edge that may pin a lower method. ", "HSE06's edges on r²SCAN+rVV10's line-up": 0.65}, {"member": "Zr-ended ZrB₂(0001)", "note": "Its cell has 28 Å², with an electrode strained by up to 3%. "}, {"member": "Zr-ended ZrN(111)", "note": "Its cell has 28 Å², with an electrode strained by up to 1%. It has doubts on a band edge that may pin a lower method.", "HSE06's edges on r²SCAN+rVV10's line-up": 1.14}]}, {"quantity": "the electron barrier at the top electrode, with the polarisation pointing away from it, in eV", "methods_and_checks": ["Each is a shorted, periodic stack at 0 K, relaxed in r²SCAN+rVV10 in VASP from one domain, with interfaces that the learned potential PET-MAD proposed. The other methods are single points on that structure. The electrodes are strained onto the film, by amounts and in cells that can differ between members. An alloy is one ordered arrangement. A stack with an electrode of pure Fe, Co or Ni has collinear spin, and any other has no spin, even if it's magnetic. A barrier is the distance from the Fermi level to the film's band edge, extrapolated to its outermost cations along the straight line of the electrostatic potential at its middle's atoms, whose slope is the field. In a polar (001) fluorite that line is fitted with a tail from each face, which falls to 31% a plane, so its field is the one that the middle would have without the faces' distortions. These ideal interfaces miss our marks against measured ones, which are rough, oxidised and full of defects. Our 52 barriers with HSE06's edges are a mean of 0.6 eV (28%) off, counting three that we couldn't calculate as wholly wrong, and their changes between electrodes 0.47 eV (94%), with 71% of signs right. In GaN the Fermi level always came out too near the valence band, by up to 1.2 eV. In our own tests, HSE06 in the whole stack differed from its edges alone by a mean of 0.15 eV, and by up to 0.7 (25%). An electrode twice as thick moved two stacks' barriers by up to 0.07 eV (3%), and Quantum ESPRESSO matched VASP's PBEsol barriers to a mean of 0.01 eV (under 1%). Faces of nearly the same energy can have very different barriers, and the search can miss a lower one. Between HfO₂, Hf₀.₅Zr₀.₅O₂ and ZrO₂ on one electrode, beyond the usual shift between those films, 30% of the barriers differed by over 0.25 eV (14% of their mean), and the worst by 2.5 eV, which can reverse the change on switching. So such a difference may come from the face that was found, and not from the film or electrode."], "members": [{"member": "Al(001)", "note": "Its cell has 83 Å², with an electrode strained by up to 4%. It has doubts on a distorted electrode.", "PBEsol": 0.38, "RPBE": 0.48}, {"member": "Al(111)", "note": "Its cell has 28 Å², with an electrode strained by up to 1%. It has doubts on a distorted electrode.", "r²SCAN+rVV10": 0.97, "LDA": 0.69, "RPBE": 0.85, "TASK": 1.29}, {"member": "Al-ended CoAl(001)", "note": "Its cell has 83 Å², with an electrode strained by up to 4%. It has doubts on spin.", "r²SCAN+rVV10": 0.63, "PBEsol": 0.43, "RPBE": 0.54}, {"member": "Al-ended IrAl(001)", "note": "Its cell has 83 Å², with an electrode strained by up to 6%. It has doubts on a band edge that may pin a lower method.", "r²SCAN+rVV10": 0.35, "RPBE": 0.27, "TASK": 0.62}, {"member": "Al-ended RhAl(001)", "note": "Its cell has 83 Å², with an electrode strained by up to 5%. It has doubts on a band edge that may pin a lower method.", "r²SCAN+rVV10": 0.42, "RPBE": 0.35}, {"member": "Al-ended RuAl(001)", "note": "Its cell has 83 Å², with an electrode strained by up to 5%.", "r²SCAN+rVV10": 0.78, "PBEsol": 0.54, "LDA": 0.48}, {"member": "Au(001)", "note": "Its cell has 83 Å², with an electrode strained by up to 3%. It has doubts on the k-mesh.", "r²SCAN+rVV10": 2.02, "PBEsol": 1.69, "LDA": 1.66, "RPBE": 1.8, "TASK": 2.53}, {"member": "Au(111)", "note": "Its cell has 28 Å², with an electrode strained by up to 3%. It has doubts on a distorted electrode.", "r²SCAN+rVV10": 2.14, "PBEsol": 1.78, "LDA": 1.75, "RPBE": 1.9, "TASK": 2.68}, {"member": "B-ended TiB₂(0001)", "note": "Its cell has 28 Å², with an electrode strained by up to 7%. It has doubts on a distorted electrode.", "r²SCAN+rVV10": 1.27, "PBEsol": 1.05, "LDA": 1.02, "RPBE": 1.15, "TASK": 1.61}, {"member": "B-ended ZrB₂(0001)", "note": "Its cell has 28 Å², with an electrode strained by up to 3%. It has doubts on the k-mesh.", "r²SCAN+rVV10": 1.21, "LDA": 0.96, "TASK": 1.57}, {"member": "C-ended TaC(111)", "note": "Its cell has 28 Å², with an electrode strained by up to 4%.", "r²SCAN+rVV10": 1.79, "PBEsol": 1.45, "LDA": 1.42, "RPBE": 1.58, "TASK": 2.25}, {"member": "C-ended TiC(111)", "note": "Its cell has 28 Å², with an electrode strained by up to 7%. It has doubts on a distorted electrode and carriers that may spill into the film in r²SCAN+rVV10. ", "r²SCAN+rVV10": 2.88, "PBEsol": 2.47, "LDA": 2.44, "RPBE": 2.61, "TASK": 3.44}, {"member": "Co(0001)", "note": "Its cell has 83 Å², with an electrode strained by up to 1%. It has doubts on a distorted electrode.", "r²SCAN+rVV10": 1.44, "PBEsol": 1.19, "LDA": 1.18, "RPBE": 1.27}, {"member": "Co-ended CoAl(001)", "note": "Its cell has 83 Å², with an electrode strained by up to 4%. It has doubts on spin and a band edge that may pin a lower method.", "r²SCAN+rVV10": 1.64, "PBEsol": 1.34, "LDA": 1.31, "RPBE": 1.44}, {"member": "Cu(111)", "note": "Its cell has 83 Å², with an electrode strained by up to 3%. It has doubts on the k-mesh.", "r²SCAN+rVV10": 1.67, "PBEsol": 1.37, "LDA": 1.35, "RPBE": 1.46}, {"member": "Hf(0001)", "note": "Its cell has 28 Å², with an electrode strained by up to 3%. The film is reconstructed at the face that the polarisation points towards, which can move a barrier by several tenths of an eV. It has doubts on spin and carriers that may spill into the film in r²SCAN+rVV10. ", "TASK": 0.3}, {"member": "Hf-ended HfN(111)", "note": "Its cell has 28 Å², with an electrode strained by up to 2%. It has doubts on carriers that may spill into the film in r²SCAN+rVV10.", "r²SCAN+rVV10": 0.69, "PBEsol": 0.51, "LDA": 0.48, "TASK": 0.95}, {"member": "Ir(110)", "note": "Its cell has 83 Å², with an electrode strained by up to 4%.", "r²SCAN+rVV10": 1.82, "PBEsol": 1.49, "LDA": 1.45, "RPBE": 1.6, "TASK": 2.29}, {"member": "Ir(111)", "note": "Its cell has 28 Å², with an electrode strained by up to 4%.", "r²SCAN+rVV10": 1.57, "PBEsol": 1.27, "LDA": 1.24, "RPBE": 1.37, "TASK": 2.01}, {"member": "Ir-ended IrAl(001)", "note": "Its cell has 83 Å², with an electrode strained by up to 6%.", "r²SCAN+rVV10": 1.73, "PBEsol": 1.42, "LDA": 1.38, "RPBE": 1.52, "TASK": 2.18}, {"member": "Mo(110)", "note": "Its cell has 83 Å², with an electrode strained by up to 4%.", "r²SCAN+rVV10": 1.06, "LDA": 0.79, "TASK": 1.39}, {"member": "N-ended HfN(111)", "note": "Its cell has 28 Å², with an electrode strained by up to 2%. It has doubts on a distorted electrode.", "r²SCAN+rVV10": 1.91, "PBEsol": 1.62, "LDA": 1.59, "RPBE": 1.72, "TASK": 2.31}, {"member": "N-ended NbN(111)", "note": "Its cell has 28 Å², with an electrode strained by up to 5%. It has doubts on a distorted electrode.", "r²SCAN+rVV10": 1.63, "PBEsol": 1.39, "LDA": 1.37, "RPBE": 1.49, "TASK": 2.03}, {"member": "N-ended TaN(111)", "note": "Its cell has 28 Å², with an electrode strained by up to 5%. It has doubts on a distorted electrode.", "r²SCAN+rVV10": 1.34, "PBEsol": 1.13, "LDA": 1.12, "RPBE": 1.21, "TASK": 1.64}, {"member": "N-ended TiN(111)", "note": "Its cell has 28 Å², with an electrode strained by up to 6%.", "r²SCAN+rVV10": 2.5, "PBEsol": 2.11, "LDA": 2.09, "RPBE": 2.24, "TASK": 3.01}, {"member": "N-ended VN(111)", "note": "Its cell has 28 Å², with an electrode strained by up to 3%. It has doubts on a distorted electrode and spin.", "r²SCAN+rVV10": 2.29, "PBEsol": 1.92, "LDA": 1.89, "RPBE": 2.05}, {"member": "N-ended WN(0001)", "note": "Its cell has 28 Å², with an electrode strained by up to 0%. It has doubts on a distorted electrode and carriers that may spill into the film in r²SCAN+rVV10.", "r²SCAN+rVV10": 2.69, "PBEsol": 2.25, "LDA": 2.22, "RPBE": 2.39, "TASK": 3.26}, {"member": "N-ended ZrN(111)", "note": "Its cell has 28 Å², with an electrode strained by up to 1%. It has doubts on a distorted electrode.", "r²SCAN+rVV10": 2.05, "PBEsol": 1.76, "LDA": 1.74, "RPBE": 1.86, "TASK": 2.45}, {"member": "Nb(110)", "note": "Its cell has 83 Å², with an electrode strained by up to 5%.", "PBEsol": 0.58, "LDA": 0.55}, {"member": "Nb(111)", "note": "Its cell has 83 Å², with an electrode strained by up to 5%.", "r²SCAN+rVV10": 1.09, "LDA": 0.84, "RPBE": 0.97}, {"member": "Nb-ended NbN(111)", "note": "Its cell has 28 Å², with an electrode strained by up to 5%. It has doubts on a band edge that may pin a lower method.", "r²SCAN+rVV10": 0.97, "PBEsol": 0.78, "RPBE": 0.85, "TASK": 1.27}, {"member": "Ni(111)", "note": "Its cell has 83 Å², with an electrode strained by up to 0%.", "r²SCAN+rVV10": 1.58, "PBEsol": 1.29, "LDA": 1.26, "RPBE": 1.38}, {"member": "Pd(001)", "note": "Its cell has 83 Å², with an electrode strained by up to 7%. It has doubts on a distorted electrode.", "r²SCAN+rVV10": 2.01, "PBEsol": 1.69, "LDA": 1.66, "RPBE": 1.79, "TASK": 2.51}, {"member": "Pd(110)", "note": "Its cell has 83 Å², with an electrode strained by up to 6%. It has doubts on a distorted electrode.", "r²SCAN+rVV10": 2.2, "PBEsol": 1.86, "LDA": 1.83, "RPBE": 1.97, "TASK": 2.74}, {"member": "Pd(111)", "note": "Its cell has 28 Å², with an electrode strained by up to 3%.", "r²SCAN+rVV10": 2.03, "PBEsol": 1.71, "LDA": 1.68, "TASK": 2.54}, {"member": "Pt(001)", "note": "Its cell has 83 Å², with an electrode strained by up to 6%.", "r²SCAN+rVV10": 1.83, "PBEsol": 1.51, "LDA": 1.48, "RPBE": 1.61, "TASK": 2.31}, {"member": "Pt(110)", "note": "Its cell has 83 Å², with an electrode strained by up to 7%.", "r²SCAN+rVV10": 1.97, "PBEsol": 1.64, "LDA": 1.61, "RPBE": 1.75, "TASK": 2.47}, {"member": "Pt(111)", "note": "Its cell has 28 Å², with an electrode strained by up to 2%.", "r²SCAN+rVV10": 1.87, "PBEsol": 1.55, "LDA": 1.52, "RPBE": 1.66, "TASK": 2.36}, {"member": "Re(0001)", "note": "Its cell has 28 Å², with an electrode strained by up to 3%.", "r²SCAN+rVV10": 1.21, "PBEsol": 0.95, "LDA": 0.91, "TASK": 1.58}, {"member": "Rh(110)", "note": "Its cell has 83 Å², with an electrode strained by up to 5%.", "r²SCAN+rVV10": 1.93, "PBEsol": 1.59, "LDA": 1.56, "RPBE": 1.71, "TASK": 2.4}, {"member": "Rh(111)", "note": "Its cell has 83 Å², with an electrode strained by up to 1%.", "r²SCAN+rVV10": 1.77, "PBEsol": 1.45, "LDA": 1.41, "RPBE": 1.56, "TASK": 2.21}, {"member": "Rh-ended RhAl(001)", "note": "Its cell has 83 Å², with an electrode strained by up to 5%.", "r²SCAN+rVV10": 1.86, "PBEsol": 1.55, "LDA": 1.52, "RPBE": 1.65, "TASK": 2.31}, {"member": "Ru(0001)", "note": "Its cell has 83 Å², with an electrode strained by up to 1%.", "r²SCAN+rVV10": 1.45, "LDA": 1.12, "RPBE": 1.27, "TASK": 1.85}, {"member": "Ru-ended RuAl(001)", "note": "Its cell has 83 Å², with an electrode strained by up to 5%.", "r²SCAN+rVV10": 1.42, "PBEsol": 1.15, "LDA": 1.11, "RPBE": 1.25, "TASK": 1.82}, {"member": "RuO₂-ended SrRuO₃(001)", "note": "Its cell has 83 Å², with an electrode strained by up to 6%. It has doubts on a distorted electrode and carriers that may spill into the film in r²SCAN+rVV10. ", "r²SCAN+rVV10": 2.77, "PBEsol": 2.29, "LDA": 2.24, "RPBE": 2.44, "TASK": 3.4}, {"member": "Si-ended CoSi₂(111)", "note": "Its cell has 83 Å², with an electrode strained by up to 2%. It has doubts on a distorted electrode.", "r²SCAN+rVV10": 0.98, "LDA": 0.69, "RPBE": 0.84}, {"member": "Si-ended NiSi₂(111)", "note": "Its cell has 83 Å², with an electrode strained by up to 3%.", "r²SCAN+rVV10": 1.22, "PBEsol": 0.94, "LDA": 0.88, "RPBE": 1.06}, {"member": "Ta(110)", "note": "Its cell has 83 Å², with an electrode strained by up to 5%. ", "LDA": 0.63, "TASK": 1.15}, {"member": "Ta(111)", "note": "Its cell has 83 Å², with an electrode strained by up to 5%. It has doubts on a distorted electrode. ", "r²SCAN+rVV10": 1.06, "PBEsol": 0.83, "LDA": 0.79, "TASK": 1.39}, {"member": "Ta-ended TaC(111)", "note": "Its cell has 28 Å², with an electrode strained by up to 4%. ", "r²SCAN+rVV10": 0.88, "LDA": 0.64, "RPBE": 0.75, "TASK": 1.17}, {"member": "Ta-ended TaN(111)", "note": "Its cell has 28 Å², with an electrode strained by up to 5%. It has doubts on carriers that may spill into the film in r²SCAN+rVV10.", "RPBE": 0.69}, {"member": "Ti(0001)", "note": "Its cell has 28 Å², with an electrode strained by up to 4%. It has doubts on a distorted electrode. ", "r²SCAN+rVV10": 0.85, "PBEsol": 0.65, "LDA": 0.6, "RPBE": 0.75}, {"member": "Ti-ended TiB₂(0001)", "note": "Its cell has 28 Å², with an electrode strained by up to 7%. It has doubts on spin.", "PBEsol": 0.42, "LDA": 0.4, "RPBE": 0.49, "TASK": 0.78}, {"member": "Ti-ended TiC(111)", "note": "Its cell has 28 Å², with an electrode strained by up to 7%. It has doubts on spin and carriers that may spill into the film in r²SCAN+rVV10.", "PBEsol": 0.48, "LDA": 0.45}, {"member": "Ti-ended TiN(111)", "note": "Its cell has 28 Å², with an electrode strained by up to 6%.", "LDA": 0.54, "RPBE": 0.64}, {"member": "TiN(001)", "note": "Its cell has 83 Å², with an electrode strained by up to 6%. It has doubts on carriers that may spill into the film in r²SCAN+rVV10.", "r²SCAN+rVV10": 1.13, "PBEsol": 0.93, "RPBE": 1.02, "TASK": 1.49}, {"member": "V(001)", "note": "Its cell has 83 Å², with an electrode strained by up to 5%. It has doubts on carriers that may spill into the film in r²SCAN+rVV10. ", "LDA": 0.79}, {"member": "V-ended VN(111)", "note": "Its cell has 28 Å², with an electrode strained by up to 3%. It has doubts on a distorted electrode and spin.", "r²SCAN+rVV10": 0.78, "PBEsol": 0.58}, {"member": "VN(001)", "note": "Its cell has 83 Å², with an electrode strained by up to 3%. It has doubts on spin.", "r²SCAN+rVV10": 1.43, "PBEsol": 1.15, "LDA": 1.14, "RPBE": 1.27}, {"member": "W(110)", "note": "Its cell has 83 Å², with an electrode strained by up to 5%.", "r²SCAN+rVV10": 0.98, "RPBE": 0.85, "TASK": 1.32}, {"member": "W-ended WN(0001)", "note": "Its cell has 28 Å², with an electrode strained by up to 0%.", "r²SCAN+rVV10": 0.6, "PBEsol": 0.42, "LDA": 0.4, "RPBE": 0.5, "TASK": 0.89}, {"member": "Zr(0001)", "note": "Its cell has 28 Å², with an electrode strained by up to 1%. It has doubts on a band edge that may pin a lower method. ", "TASK": 0.51}, {"member": "Zr-ended ZrB₂(0001)", "note": "Its cell has 28 Å², with an electrode strained by up to 3%. ", "r²SCAN+rVV10": -0.38, "RPBE": -0.35, "TASK": -0.35}, {"member": "Zr-ended ZrN(111)", "note": "Its cell has 28 Å², with an electrode strained by up to 1%. It has doubts on a band edge that may pin a lower method.", "PBEsol": 0.62, "LDA": 0.58, "TASK": 1.06}]}, {"quantity": "the upward polarisation in the film's middle, as a share of the bulk's at the same strain, after relaxing from the upward state", "methods_and_checks": ["Each is a shorted, periodic stack at 0 K, relaxed in r²SCAN+rVV10 in VASP from one domain, with interfaces that the learned potential PET-MAD proposed. The other methods are single points on that structure. The electrodes are strained onto the film, by amounts and in cells that can differ between members. An alloy is one ordered arrangement. A stack with an electrode of pure Fe, Co or Ni has collinear spin, and any other has no spin, even if it's magnetic. The barriers' changes on switching also miss our mark. Eight are a mean of 0.7 eV (130%) from measured ones, which is worse than guessing no change. SrRuO₃'s screening length on BaTiO₃ is 2.1 and 3.4 times two measured ones. An electrode twice as thick moved two stacks' changes by 0.05 eV (14 and 10%). Faces of nearly the same energy can have very different barriers, and the search can miss a lower one. Between HfO₂, Hf₀.₅Zr₀.₅O₂ and ZrO₂ on one electrode, beyond the usual shift between those films, 30% of the barriers differed by over 0.25 eV (14% of their mean), and the worst by 2.5 eV, which can reverse the change on switching. So such a difference may come from the face that was found, and not from the film or electrode."], "members": [{"member": "Al(001)", "note": "Its cell has 83 Å², with an electrode strained by up to 4%. It has doubts on a distorted electrode."}, {"member": "Al(111)", "note": "Its cell has 28 Å², with an electrode strained by up to 1%. It has doubts on a distorted electrode.", "r²SCAN+rVV10": 1.01}, {"member": "Al-ended CoAl(001)", "note": "Its cell has 83 Å², with an electrode strained by up to 4%. It has doubts on spin."}, {"member": "Al-ended IrAl(001)", "note": "Its cell has 83 Å², with an electrode strained by up to 6%. It has doubts on a band edge that may pin a lower method.", "r²SCAN+rVV10": 1.06}, {"member": "Al-ended RhAl(001)", "note": "Its cell has 83 Å², with an electrode strained by up to 5%. It has doubts on a band edge that may pin a lower method.", "r²SCAN+rVV10": 1.06}, {"member": "Al-ended RuAl(001)", "note": "Its cell has 83 Å², with an electrode strained by up to 5%."}, {"member": "Au(001)", "note": "Its cell has 83 Å², with an electrode strained by up to 3%. It has doubts on the k-mesh.", "r²SCAN+rVV10": 0.95}, {"member": "Au(111)", "note": "Its cell has 28 Å², with an electrode strained by up to 3%. It has doubts on a distorted electrode.", "r²SCAN+rVV10": 0.95}, {"member": "B-ended TiB₂(0001)", "note": "Its cell has 28 Å², with an electrode strained by up to 7%. It has doubts on a distorted electrode."}, {"member": "B-ended ZrB₂(0001)", "note": "Its cell has 28 Å², with an electrode strained by up to 3%. It has doubts on the k-mesh."}, {"member": "C-ended TaC(111)", "note": "Its cell has 28 Å², with an electrode strained by up to 4%.", "r²SCAN+rVV10": 1.02}, {"member": "C-ended TiC(111)", "note": "Its cell has 28 Å², with an electrode strained by up to 7%. It has doubts on a distorted electrode and carriers that may spill into the film in r²SCAN+rVV10. ", "r²SCAN+rVV10": 0.91}, {"member": "Co(0001)", "note": "Its cell has 83 Å², with an electrode strained by up to 1%. It has doubts on a distorted electrode.", "r²SCAN+rVV10": 1.01}, {"member": "Co-ended CoAl(001)", "note": "Its cell has 83 Å², with an electrode strained by up to 4%. It has doubts on spin and a band edge that may pin a lower method."}, {"member": "Cu(111)", "note": "Its cell has 83 Å², with an electrode strained by up to 3%. It has doubts on the k-mesh."}, {"member": "Hf(0001)", "note": "Its cell has 28 Å², with an electrode strained by up to 3%. The film is reconstructed at the face that the polarisation points towards, which can move a barrier by several tenths of an eV. It has doubts on spin and carriers that may spill into the film in r²SCAN+rVV10. ", "r²SCAN+rVV10": 1.02}, {"member": "Hf-ended HfN(111)", "note": "Its cell has 28 Å², with an electrode strained by up to 2%. It has doubts on carriers that may spill into the film in r²SCAN+rVV10.", "r²SCAN+rVV10": 0.97}, {"member": "Ir(110)", "note": "Its cell has 83 Å², with an electrode strained by up to 4%.", "r²SCAN+rVV10": 0.96}, {"member": "Ir(111)", "note": "Its cell has 28 Å², with an electrode strained by up to 4%.", "r²SCAN+rVV10": 1.02}, {"member": "Ir-ended IrAl(001)", "note": "Its cell has 83 Å², with an electrode strained by up to 6%.", "r²SCAN+rVV10": 0.97}, {"member": "IrO₂-ended SrIrO₃(001)", "note": "Its cell has 83 Å², with an electrode strained by up to 5%. Polarised upwards: Its middle is no longer one crystal: its layers differ, or its cells side by side do, as in domains. So no barrier or polarisation is given. The film is reconstructed at the face that the polarisation points away from, which can move a barrier by several tenths of an eV. It has doubts on a distorted electrode. "}, {"member": "Mo(110)", "note": "Its cell has 83 Å², with an electrode strained by up to 4%."}, {"member": "MoO₂-ended SrMoO₃(001)", "note": "Its cell has 83 Å², with an electrode strained by up to 5%. Polarised upwards: Its middle is no longer one crystal: its layers differ, or its cells side by side do, as in domains. So no barrier or polarisation is given. It has doubts on a distorted electrode. "}, {"member": "N-ended HfN(111)", "note": "Its cell has 28 Å², with an electrode strained by up to 2%. It has doubts on a distorted electrode.", "r²SCAN+rVV10": 0.95}, {"member": "N-ended NbN(111)", "note": "Its cell has 28 Å², with an electrode strained by up to 5%. It has doubts on a distorted electrode."}, {"member": "N-ended TaN(111)", "note": "Its cell has 28 Å², with an electrode strained by up to 5%. It has doubts on a distorted electrode.", "r²SCAN+rVV10": 1.01}, {"member": "N-ended TiN(111)", "note": "Its cell has 28 Å², with an electrode strained by up to 6%."}, {"member": "N-ended VN(111)", "note": "Its cell has 28 Å², with an electrode strained by up to 3%. It has doubts on a distorted electrode and spin.", "r²SCAN+rVV10": 0.98}, {"member": "N-ended WN(0001)", "note": "Its cell has 28 Å², with an electrode strained by up to 0%. It has doubts on a distorted electrode and carriers that may spill into the film in r²SCAN+rVV10.", "r²SCAN+rVV10": 1.02}, {"member": "N-ended ZrN(111)", "note": "Its cell has 28 Å², with an electrode strained by up to 1%. It has doubts on a distorted electrode.", "r²SCAN+rVV10": 0.96}, {"member": "Nb(110)", "note": "Its cell has 83 Å², with an electrode strained by up to 5%.", "r²SCAN+rVV10": 1.01}, {"member": "Nb(111)", "note": "Its cell has 83 Å², with an electrode strained by up to 5%."}, {"member": "Nb-ended NbN(111)", "note": "Its cell has 28 Å², with an electrode strained by up to 5%. It has doubts on a band edge that may pin a lower method.", "r²SCAN+rVV10": 0.96}, {"member": "NbO₂-ended SrNbO₃(001)", "note": "Its cell has 83 Å², with an electrode strained by up to 3%. Polarised upwards: Its middle is no longer one crystal: its layers differ, or its cells side by side do, as in domains. So no barrier or polarisation is given."}, {"member": "Ni(111)", "note": "Its cell has 83 Å², with an electrode strained by up to 0%.", "r²SCAN+rVV10": 1.01}, {"member": "Pd(001)", "note": "Its cell has 83 Å², with an electrode strained by up to 7%. It has doubts on a distorted electrode.", "r²SCAN+rVV10": 0.96}, {"member": "Pd(110)", "note": "Its cell has 83 Å², with an electrode strained by up to 6%. It has doubts on a distorted electrode.", "r²SCAN+rVV10": 0.94}, {"member": "Pd(111)", "note": "Its cell has 28 Å², with an electrode strained by up to 3%.", "r²SCAN+rVV10": 0.98}, {"member": "Pt(001)", "note": "Its cell has 83 Å², with an electrode strained by up to 6%."}, {"member": "Pt(110)", "note": "Its cell has 83 Å², with an electrode strained by up to 7%.", "r²SCAN+rVV10": 0.98}, {"member": "Pt(111)", "note": "Its cell has 28 Å², with an electrode strained by up to 2%.", "r²SCAN+rVV10": 1.02}, {"member": "Re(0001)", "note": "Its cell has 28 Å², with an electrode strained by up to 3%.", "r²SCAN+rVV10": 1.01}, {"member": "Rh(110)", "note": "Its cell has 83 Å², with an electrode strained by up to 5%.", "r²SCAN+rVV10": 0.94}, {"member": "Rh(111)", "note": "Its cell has 83 Å², with an electrode strained by up to 1%."}, {"member": "Rh-ended RhAl(001)", "note": "Its cell has 83 Å², with an electrode strained by up to 5%.", "r²SCAN+rVV10": 0.94}, {"member": "Ru(0001)", "note": "Its cell has 83 Å², with an electrode strained by up to 1%.", "r²SCAN+rVV10": 1.02}, {"member": "Ru-ended RuAl(001)", "note": "Its cell has 83 Å², with an electrode strained by up to 5%.", "r²SCAN+rVV10": 0.96}, {"member": "RuO₂-ended SrRuO₃(001)", "note": "Its cell has 83 Å², with an electrode strained by up to 6%. It has doubts on a distorted electrode and carriers that may spill into the film in r²SCAN+rVV10. ", "r²SCAN+rVV10": 0.89}, {"member": "Si-ended CoSi₂(111)", "note": "Its cell has 83 Å², with an electrode strained by up to 2%. It has doubts on a distorted electrode.", "r²SCAN+rVV10": 1.01}, {"member": "Si-ended NiSi₂(111)", "note": "Its cell has 83 Å², with an electrode strained by up to 3%."}, {"member": "SrO-ended SrIrO₃(001)", "note": "Its cell has 83 Å², with an electrode strained by up to 5%. Polarised upwards: Its middle is no longer one crystal: its layers differ, or its cells side by side do, as in domains. So no barrier or polarisation is given. The film is reconstructed at the face that the polarisation points away from, which can move a barrier by several tenths of an eV. It has doubts on a distorted electrode. "}, {"member": "SrO-ended SrMoO₃(001)", "note": "Its cell has 83 Å², with an electrode strained by up to 5%. Polarised upwards: Its middle is no longer one crystal: its layers differ, or its cells side by side do, as in domains. So no barrier or polarisation is given. It has doubts on a distorted electrode."}, {"member": "SrO-ended SrNbO₃(001)", "note": "Its cell has 83 Å², with an electrode strained by up to 3%. Polarised upwards: Its middle is no longer one crystal: its layers differ, or its cells side by side do, as in domains. So no barrier or polarisation is given. It has doubts on a distorted electrode."}, {"member": "SrO-ended SrRuO₃(001)", "note": "Its cell has 83 Å², with an electrode strained by up to 6%. Polarised upwards: Its middle is no longer one crystal: its layers differ, or its cells side by side do, as in domains. So no barrier or polarisation is given. It has doubts on a distorted electrode."}, {"member": "Ta(110)", "note": "Its cell has 83 Å², with an electrode strained by up to 5%. ", "r²SCAN+rVV10": 1.01}, {"member": "Ta(111)", "note": "Its cell has 83 Å², with an electrode strained by up to 5%. It has doubts on a distorted electrode. ", "r²SCAN+rVV10": 0.97}, {"member": "Ta-ended TaC(111)", "note": "Its cell has 28 Å², with an electrode strained by up to 4%. ", "r²SCAN+rVV10": 0.91}, {"member": "Ta-ended TaN(111)", "note": "Its cell has 28 Å², with an electrode strained by up to 5%. It has doubts on carriers that may spill into the film in r²SCAN+rVV10.", "r²SCAN+rVV10": 0.95}, {"member": "Ti(0001)", "note": "Its cell has 28 Å², with an electrode strained by up to 4%. It has doubts on a distorted electrode. ", "r²SCAN+rVV10": 1.01}, {"member": "Ti-ended TiB₂(0001)", "note": "Its cell has 28 Å², with an electrode strained by up to 7%. It has doubts on spin."}, {"member": "Ti-ended TiC(111)", "note": "Its cell has 28 Å², with an electrode strained by up to 7%. It has doubts on spin and carriers that may spill into the film in r²SCAN+rVV10.", "r²SCAN+rVV10": 0.98}, {"member": "Ti-ended TiN(111)", "note": "Its cell has 28 Å², with an electrode strained by up to 6%.", "r²SCAN+rVV10": 1.06}, {"member": "TiN(001)", "note": "Its cell has 83 Å², with an electrode strained by up to 6%. It has doubts on carriers that may spill into the film in r²SCAN+rVV10.", "r²SCAN+rVV10": 0.93}, {"member": "V(001)", "note": "Its cell has 83 Å², with an electrode strained by up to 5%. It has doubts on carriers that may spill into the film in r²SCAN+rVV10. ", "r²SCAN+rVV10": 0.96}, {"member": "V-ended VN(111)", "note": "Its cell has 28 Å², with an electrode strained by up to 3%. It has doubts on a distorted electrode and spin."}, {"member": "VN(001)", "note": "Its cell has 83 Å², with an electrode strained by up to 3%. It has doubts on spin.", "r²SCAN+rVV10": 0.94}, {"member": "W(110)", "note": "Its cell has 83 Å², with an electrode strained by up to 5%."}, {"member": "W-ended WN(0001)", "note": "Its cell has 28 Å², with an electrode strained by up to 0%.", "r²SCAN+rVV10": 1.05}, {"member": "Zr(0001)", "note": "Its cell has 28 Å², with an electrode strained by up to 1%. It has doubts on a band edge that may pin a lower method. "}, {"member": "Zr-ended ZrB₂(0001)", "note": "Its cell has 28 Å², with an electrode strained by up to 3%. "}, {"member": "Zr-ended ZrN(111)", "note": "Its cell has 28 Å², with an electrode strained by up to 1%. It has doubts on a band edge that may pin a lower method.", "r²SCAN+rVV10": 0.98}]}, {"quantity": "the top electrode's electron barrier with the polarisation pointing away from it, less that with it pointing towards it, in eV", "methods_and_checks": ["Each is a shorted, periodic stack at 0 K, relaxed in r²SCAN+rVV10 in VASP from one domain, with interfaces that the learned potential PET-MAD proposed. The other methods are single points on that structure. The electrodes are strained onto the film, by amounts and in cells that can differ between members. An alloy is one ordered arrangement. A stack with an electrode of pure Fe, Co or Ni has collinear spin, and any other has no spin, even if it's magnetic. A barrier is the distance from the Fermi level to the film's band edge, extrapolated to its outermost cations along the straight line of the electrostatic potential at its middle's atoms, whose slope is the field. In a polar (001) fluorite that line is fitted with a tail from each face, which falls to 31% a plane, so its field is the one that the middle would have without the faces' distortions. A cubic electrode on a perovskite starts from one registry in both polarities, and otherwise each polarity has its own lowest interfaces. A change in their bonding can outweigh the imperfect screening, and reverse the sign. The barriers' changes on switching also miss our mark. Eight are a mean of 0.7 eV (130%) from measured ones, which is worse than guessing no change. SrRuO₃'s screening length on BaTiO₃ is 2.1 and 3.4 times two measured ones. An electrode twice as thick moved two stacks' changes by 0.05 eV (14 and 10%). Faces of nearly the same energy can have very different barriers, and the search can miss a lower one. Between HfO₂, Hf₀.₅Zr₀.₅O₂ and ZrO₂ on one electrode, beyond the usual shift between those films, 30% of the barriers differed by over 0.25 eV (14% of their mean), and the worst by 2.5 eV, which can reverse the change on switching. So such a difference may come from the face that was found, and not from the film or electrode."]}, {"quantity": "the top electrode's effective screening length, in Å", "methods_and_checks": ["Each is a shorted, periodic stack at 0 K, relaxed in r²SCAN+rVV10 in VASP from one domain, with interfaces that the learned potential PET-MAD proposed. The other methods are single points on that structure. The electrodes are strained onto the film, by amounts and in cells that can differ between members. An alloy is one ordered arrangement. A stack with an electrode of pure Fe, Co or Ni has collinear spin, and any other has no spin, even if it's magnetic. A barrier is the distance from the Fermi level to the film's band edge, extrapolated to its outermost cations along the straight line of the electrostatic potential at its middle's atoms, whose slope is the field. In a polar (001) fluorite that line is fitted with a tail from each face, which falls to 31% a plane, so its field is the one that the middle would have without the faces' distortions. The effective screening length is ε₀ times the barrier's change on switching, over the displacement field's. A cubic electrode on a perovskite starts from one registry in both polarities, and otherwise each polarity has its own lowest interfaces. A change in their bonding can outweigh the imperfect screening, and reverse the sign. The barriers' changes on switching also miss our mark. Eight are a mean of 0.7 eV (130%) from measured ones, which is worse than guessing no change. SrRuO₃'s screening length on BaTiO₃ is 2.1 and 3.4 times two measured ones. An electrode twice as thick moved two stacks' changes by 0.05 eV (14 and 10%). Faces of nearly the same energy can have very different barriers, and the search can miss a lower one. Between HfO₂, Hf₀.₅Zr₀.₅O₂ and ZrO₂ on one electrode, beyond the usual shift between those films, 30% of the barriers differed by over 0.25 eV (14% of their mean), and the worst by 2.5 eV, which can reverse the change on switching. So such a difference may come from the face that was found, and not from the film or electrode."]}, {"quantity": "the field along the polarisation, in MV/cm", "methods_and_checks": ["Each is a shorted, periodic stack at 0 K, relaxed in r²SCAN+rVV10 in VASP from one domain, with interfaces that the learned potential PET-MAD proposed. The other methods are single points on that structure. The electrodes are strained onto the film, by amounts and in cells that can differ between members. An alloy is one ordered arrangement. A stack with an electrode of pure Fe, Co or Ni has collinear spin, and any other has no spin, even if it's magnetic. A barrier is the distance from the Fermi level to the film's band edge, extrapolated to its outermost cations along the straight line of the electrostatic potential at its middle's atoms, whose slope is the field. In a polar (001) fluorite that line is fitted with a tail from each face, which falls to 31% a plane, so its field is the one that the middle would have without the faces' distortions. A cubic electrode on a perovskite starts from one registry in both polarities, and otherwise each polarity has its own lowest interfaces. A change in their bonding can outweigh the imperfect screening, and reverse the sign. The barriers' changes on switching also miss our mark. Eight are a mean of 0.7 eV (130%) from measured ones, which is worse than guessing no change. SrRuO₃'s screening length on BaTiO₃ is 2.1 and 3.4 times two measured ones. An electrode twice as thick moved two stacks' changes by 0.05 eV (14 and 10%). Faces of nearly the same energy can have very different barriers, and the search can miss a lower one. Between HfO₂, Hf₀.₅Zr₀.₅O₂ and ZrO₂ on one electrode, beyond the usual shift between those films, 30% of the barriers differed by over 0.25 eV (14% of their mean), and the worst by 2.5 eV, which can reverse the change on switching. So such a difference may come from the face that was found, and not from the film or electrode."]}, {"quantity": "the electron barrier with the polarisation pointing away from the electrode, where HSE06 was also run in the whole stack, in eV", "methods_and_checks": ["Each is a shorted, periodic stack at 0 K, relaxed in r²SCAN+rVV10 in VASP from one domain, with interfaces that the learned potential PET-MAD proposed. The other methods are single points on that structure. The electrodes are strained onto the film, by amounts and in cells that can differ between members. An alloy is one ordered arrangement. A stack with an electrode of pure Fe, Co or Ni has collinear spin, and any other has no spin, even if it's magnetic. A barrier is the distance from the Fermi level to the film's band edge, extrapolated to its outermost cations along the straight line of the electrostatic potential at its middle's atoms, whose slope is the field. In a polar (001) fluorite that line is fitted with a tail from each face, which falls to 31% a plane, so its field is the one that the middle would have without the faces' distortions. The values with HSE06's edges are r²SCAN+rVV10's, moved by HSE06's shift of the edge in the film's bulk, so for one bulk their changes are r²SCAN+rVV10's own. These ideal interfaces miss our marks against measured ones, which are rough, oxidised and full of defects. Our 52 barriers with HSE06's edges are a mean of 0.6 eV (28%) off, counting three that we couldn't calculate as wholly wrong, and their changes between electrodes 0.47 eV (94%), with 71% of signs right. In GaN the Fermi level always came out too near the valence band, by up to 1.2 eV. In our own tests, HSE06 in the whole stack differed from its edges alone by a mean of 0.15 eV, and by up to 0.7 (25%). An electrode twice as thick moved two stacks' barriers by up to 0.07 eV (3%), and Quantum ESPRESSO matched VASP's PBEsol barriers to a mean of 0.01 eV (under 1%). Faces of nearly the same energy can have very different barriers, and the search can miss a lower one. Between HfO₂, Hf₀.₅Zr₀.₅O₂ and ZrO₂ on one electrode, beyond the usual shift between those films, 30% of the barriers differed by over 0.25 eV (14% of their mean), and the worst by 2.5 eV, which can reverse the change on switching. So such a difference may come from the face that was found, and not from the film or electrode."], "members": [{"member": "Al(111)", "note": "Its cell has 28 Å², with an electrode strained by up to 1%. It has doubts on a distorted electrode.", "HSE06's edges on r²SCAN+rVV10's line-up": 1.31, "HSE06 in the whole stack": 1.32}, {"member": "Au(111)", "note": "Its cell has 28 Å², with an electrode strained by up to 3%. It has doubts on a distorted electrode.", "HSE06's edges on r²SCAN+rVV10's line-up": 2.48, "HSE06 in the whole stack": 2.74}, {"member": "B-ended TiB₂(0001)", "note": "Its cell has 28 Å², with an electrode strained by up to 7%. It has doubts on a distorted electrode.", "HSE06's edges on r²SCAN+rVV10's line-up": 1.61, "HSE06 in the whole stack": 1.65}, {"member": "B-ended ZrB₂(0001)", "note": "Its cell has 28 Å², with an electrode strained by up to 3%. It has doubts on the k-mesh.", "HSE06's edges on r²SCAN+rVV10's line-up": 1.55, "HSE06 in the whole stack": 1.64}, {"member": "C-ended TaC(111)", "note": "Its cell has 28 Å², with an electrode strained by up to 4%.", "HSE06's edges on r²SCAN+rVV10's line-up": 2.12, "HSE06 in the whole stack": 2.37}, {"member": "C-ended TiC(111)", "note": "Its cell has 28 Å², with an electrode strained by up to 7%. It has doubts on a distorted electrode and carriers that may spill into the film in r²SCAN+rVV10. ", "HSE06's edges on r²SCAN+rVV10's line-up": 3.22, "HSE06 in the whole stack": 3.48}, {"member": "Hf(0001)", "note": "Its cell has 28 Å², with an electrode strained by up to 3%. The film is reconstructed at the face that the polarisation points towards, which can move a barrier by several tenths of an eV. It has doubts on spin and carriers that may spill into the film in r²SCAN+rVV10. ", "HSE06's edges on r²SCAN+rVV10's line-up": 0.45, "HSE06 in the whole stack": 0.28}, {"member": "Hf-ended HfN(111)", "note": "Its cell has 28 Å², with an electrode strained by up to 2%. It has doubts on carriers that may spill into the film in r²SCAN+rVV10.", "HSE06 in the whole stack": 1.05}, {"member": "Ir(111)", "note": "Its cell has 28 Å², with an electrode strained by up to 4%.", "HSE06's edges on r²SCAN+rVV10's line-up": 1.91, "HSE06 in the whole stack": 2.17}, {"member": "N-ended HfN(111)", "note": "Its cell has 28 Å², with an electrode strained by up to 2%. It has doubts on a distorted electrode.", "HSE06's edges on r²SCAN+rVV10's line-up": 2.25, "HSE06 in the whole stack": 2.37}, {"member": "N-ended NbN(111)", "note": "Its cell has 28 Å², with an electrode strained by up to 5%. It has doubts on a distorted electrode.", "HSE06's edges on r²SCAN+rVV10's line-up": 1.97, "HSE06 in the whole stack": 2.03}, {"member": "N-ended TaN(111)", "note": "Its cell has 28 Å², with an electrode strained by up to 5%. It has doubts on a distorted electrode.", "HSE06's edges on r²SCAN+rVV10's line-up": 1.67, "HSE06 in the whole stack": 1.66}, {"member": "N-ended TiN(111)", "note": "Its cell has 28 Å², with an electrode strained by up to 6%.", "HSE06's edges on r²SCAN+rVV10's line-up": 2.84, "HSE06 in the whole stack": 3.12}, {"member": "N-ended VN(111)", "note": "Its cell has 28 Å², with an electrode strained by up to 3%. It has doubts on a distorted electrode and spin.", "HSE06's edges on r²SCAN+rVV10's line-up": 2.63, "HSE06 in the whole stack": 2.84}, {"member": "N-ended WN(0001)", "note": "Its cell has 28 Å², with an electrode strained by up to 0%. It has doubts on a distorted electrode and carriers that may spill into the film in r²SCAN+rVV10.", "HSE06's edges on r²SCAN+rVV10's line-up": 3.03, "HSE06 in the whole stack": 3.52}, {"member": "N-ended ZrN(111)", "note": "Its cell has 28 Å², with an electrode strained by up to 1%. It has doubts on a distorted electrode.", "HSE06's edges on r²SCAN+rVV10's line-up": 2.38, "HSE06 in the whole stack": 2.55}, {"member": "Nb-ended NbN(111)", "note": "Its cell has 28 Å², with an electrode strained by up to 5%. It has doubts on a band edge that may pin a lower method.", "HSE06's edges on r²SCAN+rVV10's line-up": 1.31, "HSE06 in the whole stack": 1.45}, {"member": "Pd(111)", "note": "Its cell has 28 Å², with an electrode strained by up to 3%.", "HSE06's edges on r²SCAN+rVV10's line-up": 2.37, "HSE06 in the whole stack": 2.56}, {"member": "Pt(111)", "note": "Its cell has 28 Å², with an electrode strained by up to 2%.", "HSE06's edges on r²SCAN+rVV10's line-up": 2.21, "HSE06 in the whole stack": 2.46}, {"member": "Re(0001)", "note": "Its cell has 28 Å², with an electrode strained by up to 3%.", "HSE06's edges on r²SCAN+rVV10's line-up": 1.55, "HSE06 in the whole stack": 1.64}, {"member": "Ta-ended TaC(111)", "note": "Its cell has 28 Å², with an electrode strained by up to 4%. ", "HSE06's edges on r²SCAN+rVV10's line-up": 1.22}, {"member": "Ta-ended TaN(111)", "note": "Its cell has 28 Å², with an electrode strained by up to 5%. It has doubts on carriers that may spill into the film in r²SCAN+rVV10.", "HSE06's edges on r²SCAN+rVV10's line-up": 1.14, "HSE06 in the whole stack": 1.23}, {"member": "Ti-ended TiB₂(0001)", "note": "Its cell has 28 Å², with an electrode strained by up to 7%. It has doubts on spin.", "HSE06's edges on r²SCAN+rVV10's line-up": 0.9, "HSE06 in the whole stack": 0.9}, {"member": "Ti-ended TiC(111)", "note": "Its cell has 28 Å², with an electrode strained by up to 7%. It has doubts on spin and carriers that may spill into the film in r²SCAN+rVV10.", "HSE06 in the whole stack": 1.02}, {"member": "Ti-ended TiN(111)", "note": "Its cell has 28 Å², with an electrode strained by up to 6%.", "HSE06 in the whole stack": 1.02}, {"member": "V-ended VN(111)", "note": "Its cell has 28 Å², with an electrode strained by up to 3%. It has doubts on a distorted electrode and spin.", "HSE06's edges on r²SCAN+rVV10's line-up": 1.11}, {"member": "W-ended WN(0001)", "note": "Its cell has 28 Å², with an electrode strained by up to 0%.", "HSE06's edges on r²SCAN+rVV10's line-up": 0.94}, {"member": "Zr(0001)", "note": "Its cell has 28 Å², with an electrode strained by up to 1%. It has doubts on a band edge that may pin a lower method. ", "HSE06's edges on r²SCAN+rVV10's line-up": 0.65, "HSE06 in the whole stack": 0.53}, {"member": "Zr-ended ZrB₂(0001)", "note": "Its cell has 28 Å², with an electrode strained by up to 3%. "}, {"member": "Zr-ended ZrN(111)", "note": "Its cell has 28 Å², with an electrode strained by up to 1%. It has doubts on a band edge that may pin a lower method.", "HSE06's edges on r²SCAN+rVV10's line-up": 1.14}]}, {"quantity": "the electron barrier with the polarisation pointing towards the electrode, where HSE06 was also run in the whole stack, in eV", "methods_and_checks": ["Each is a shorted, periodic stack at 0 K, relaxed in r²SCAN+rVV10 in VASP from one domain, with interfaces that the learned potential PET-MAD proposed. The other methods are single points on that structure. The electrodes are strained onto the film, by amounts and in cells that can differ between members. An alloy is one ordered arrangement. A stack with an electrode of pure Fe, Co or Ni has collinear spin, and any other has no spin, even if it's magnetic. A barrier is the distance from the Fermi level to the film's band edge, extrapolated to its outermost cations along the straight line of the electrostatic potential at its middle's atoms, whose slope is the field. In a polar (001) fluorite that line is fitted with a tail from each face, which falls to 31% a plane, so its field is the one that the middle would have without the faces' distortions. The values with HSE06's edges are r²SCAN+rVV10's, moved by HSE06's shift of the edge in the film's bulk, so for one bulk their changes are r²SCAN+rVV10's own. These ideal interfaces miss our marks against measured ones, which are rough, oxidised and full of defects. Our 52 barriers with HSE06's edges are a mean of 0.6 eV (28%) off, counting three that we couldn't calculate as wholly wrong, and their changes between electrodes 0.47 eV (94%), with 71% of signs right. In GaN the Fermi level always came out too near the valence band, by up to 1.2 eV. In our own tests, HSE06 in the whole stack differed from its edges alone by a mean of 0.15 eV, and by up to 0.7 (25%). An electrode twice as thick moved two stacks' barriers by up to 0.07 eV (3%), and Quantum ESPRESSO matched VASP's PBEsol barriers to a mean of 0.01 eV (under 1%). Faces of nearly the same energy can have very different barriers, and the search can miss a lower one. Between HfO₂, Hf₀.₅Zr₀.₅O₂ and ZrO₂ on one electrode, beyond the usual shift between those films, 30% of the barriers differed by over 0.25 eV (14% of their mean), and the worst by 2.5 eV, which can reverse the change on switching. So such a difference may come from the face that was found, and not from the film or electrode."]}]}